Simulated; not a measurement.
{"formula": "Ce(TeO3)2", "space_group": "P2_1/c", "property": "electric field gradients and quadrupole couplings", "method": {"name": "r²SCAN", "program": "dft", "known_error": "In our tests on 74 crystals, 83 quadrupole couplings of various elements lay typically 10% from the measured ones, and within 25% four times in five, though small ones can be far off."}, "notes": ["The gradients are for atoms at rest. Vzz is the tensor's principal value of largest size. A coupling is the size of eQVzz/h, for the isotope's tabulated quadrupole moment Q (Stone, IAEA, INDC(NDS)-0833, 2021). A site's number counts its element's sites in the structure's order.", "Spin–orbit coupling is left out, which can move the gradients at and beside Ce and Te. In our tests it moved some heavy elements' by next to nothing, and Bi's in Bi₂Se₃ by over half.", "The remaining notes are on the crystal's structure and ground state.", "The gap in r²SCAN is typically 20 to 30% too narrow, by our tests.", "With spin–orbit coupling a gap in r²SCAN is usually too narrow, so it needn't be nearer the real one than the gap without."], "caution": "The crystal's structure or ground state is in some doubt; see the notes after the results.", "values": {"sites": {"Ce": {"Vzz_1e21_V_per_m2": 12.0, "asymmetry": 0.19}, "Te1": {"Vzz_1e21_V_per_m2": -45.1, "asymmetry": 0.14}, "Te2": {"Vzz_1e21_V_per_m2": -48.8, "asymmetry": 0.29}, "O1": {"Vzz_1e21_V_per_m2": 9.19, "asymmetry": 0.1, "Vzz_axis": "towards a neighbouring Te", "isotope": "17O", "quadrupole_coupling_size_MHz": 5.69, "highest_NQR_line_MHz": 1.7}, "O2": {"Vzz_1e21_V_per_m2": 9.79, "asymmetry": 0.07, "Vzz_axis": "towards a neighbouring Te", "isotope": "17O", "quadrupole_coupling_size_MHz": 6.06, "highest_NQR_line_MHz": 1.82}, "O3": {"Vzz_1e21_V_per_m2": 9.43, "asymmetry": 0.18, "Vzz_axis": "towards a neighbouring Te", "isotope": "17O", "quadrupole_coupling_size_MHz": 5.83, "highest_NQR_line_MHz": 1.74}, "O4": {"Vzz_1e21_V_per_m2": 10.2, "asymmetry": 0.07, "Vzz_axis": "towards a neighbouring Te", "isotope": "17O", "quadrupole_coupling_size_MHz": 6.32, "highest_NQR_line_MHz": 1.89}, "O5": {"Vzz_1e21_V_per_m2": 9.94, "asymmetry": 0.04, "Vzz_axis": "towards a neighbouring Te", "isotope": "17O", "quadrupole_coupling_size_MHz": 6.15, "highest_NQR_line_MHz": 1.85}, "O6": {"Vzz_1e21_V_per_m2": 9.91, "asymmetry": 0.26, "Vzz_axis": "towards a neighbouring Te", "isotope": "17O", "quadrupole_coupling_size_MHz": 6.13, "highest_NQR_line_MHz": 1.82}}}, "structure": {"cell": {"a": 7.077, "b": 11.184, "c": 8.532, "beta": 124.44}, "sites": [["Ce", "4e", 0.2443, 0.0915, 0.003], ["Te", "4e", 0.2264, 0.0783, 0.4585], ["Te", "4e", 0.3057, 0.7236, 0.5679], ["O", "4e", 0.0305, 0.0204, 0.707], ["O", "4e", 0.0632, 0.2227, 0.3841], ["O", "4e", 0.1133, 0.597, 0.5443], ["O", "4e", 0.3544, 0.0981, 0.3161], ["O", "4e", 0.4714, 0.7517, 0.3311], ["O", "4e", 0.5002, 0.5991, 0.5873]], "relaxed_in": "r²SCAN", "starting_structure": "a measured one from the Crystallography Open Database"}, "ground_state": {"method": "r²SCAN", "program": "dft", "energy_above_hull_meV_per_atom": 0, "magnetic_order": "none"}, "notes_on_the_results": {"notes": ["By Löwdin's projections, O4's p orbital along the axis of Vzz holds 1.47 electrons, and the two across it 1.77 each on average; O5's p orbital along the axis of Vzz holds 1.48 electrons, and the two across it 1.77 each on average; O6's p orbital along the axis of Vzz holds 1.47 electrons, and the two across it 1.74 each on average. These counts move charge from anions to cations, so they compare only between sites with like neighbours, and to about 0.03 electron. In our tests such counts followed large changes of a gradient, but not always those of about 10%.", "The remaining notes are on the crystal's structure and ground state.", "The ground state's band edges weren't searched for again with spin–orbit coupling, so its gap with that may be too wide."]}, "run_times": {"this_property": ["r²SCAN single point with electric field gradients (36 atoms, 90 k-points): 42 s on 16 vCPUs (AMD EPYC).", "r²SCAN single point (36 atoms, 90 k-points): 45 s on 16 vCPUs (AMD EPYC).", "Together these used 23 vCPU-minutes."]}}